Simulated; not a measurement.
{"defect": "a vacancy of W", "place": "3.1 Å into the monolayer WS₂ from interface 1, monolayer WS₂ under amorphous HfO₂", "stack": "amorphous HfO₂ on monolayer WS₂", "series": ["the W vacancy in a stack of amorphous HfO₂ on monolayer WS₂, by its depth at interface 1, monolayer WS₂ under amorphous HfO₂", "the vacancy at site 6 in a stack of amorphous HfO₂ on monolayer MoS₂, and in stacks of the same bonding, by the sheet's metal"], "model": "The clean cell has 198 atoms and is 12.7 × 11.0 Å in the plane. It repeats 6 Å of monolayer WS₂ and 13 Å of amorphous HfO₂, with no vacuum. The periodic stack alternates unstrained monolayer WS₂ with amorphous HfO₂, whose outermost O atoms are 11 Å apart, across van der Waals gaps. One S atom has a weak bond of 2.9 Å to an exposed Hf. The oxide's faces have 2.9 hydroxyl groups per nm². The oxide was melted and quenched alone, between flat walls, on the learned potential NEP89, and then annealed on the learned potential PET-MAD, while a restraint kept the film from polarising along the normal. This one was chosen from 8 that r²SCAN+rVV10 relaxed, by their energies, gaps, built-in fields and odd coordinations. It was made with Mo, of which W then replaced all. r²SCAN+rVV10 aged it by keeping whichever of 294 local disturbances lowered it without ordering the glass further, and relaxed its atoms and its period. It is one model of many possible local structures.", "method": "Plane-wave PAW DFT in our DFT code, with waves that fade out about a cutoff of 510 eV and end at 561, the one k-point (¼, ¼, ¼) and 0.01 eV of Gaussian smearing. The meta-GGA r²SCAN and the screened hybrid HSE06 each relaxed all the atoms, at a fixed lattice. In this stack r²SCAN has rVV10 and HSE06 has D3(BJ), and the others have no dispersion. In the model that corrects for periodic images, the sheet has its bulk crystal's permittivities over one layer's spacing, and a further 0.6 Å of vacuum, with smoothed edges, parts it from the insulator on each side. That width was fitted to the far atoms' potentials in 58 charged states of such stacks with glasses, and in five with h-BN. The learned potential PET-MAD, which knows no charge, relaxed 64 starts near this site and proposed 23 forms. Rough neutral single points, and then the relaxed states' orbitals, suggested which charges could be stable with the Fermi level between about -0.2 and 2.3 eV on HSE06's scale below. No charge past ±4 was tried, nor past ±2 in a cell that differs from the clean one only by an O atom or an added H. r²SCAN relaxed the likeliest forms, and some that were built by rule, with the charge +4, +3, +2, +1, 0, −1, −2, −3 or −4. In each charge that it held, it also relaxed any new form among the lowest two that another learned potential found from those forms and 32 or more distortions. That search had two rounds, whose starts and forms are counted together, repeats included. The second had more and other distortions, and handed up to twice as many forms to r²SCAN. Where the sheet had slid so far as to carry the defect to another site, a further start had it put back. In the end each charge's Gaussian was moved across the layers from the defect's centre, by its fitted dipole over that charge and by 4 Å at most. The dipole was fitted again there, and that correction is the one used unless it gave a lower energy. The forms were then ranked again. HSE06 relaxed the lowest of them and further starts, with the charge +3, +2, +1, 0, −1, −2, −3 or −4. Each charge's lowest state was then solved again, in every functional, with a free spin and a search for lower electronic states. A charge counts only if it stays at the defect. Its periodic images are removed by this study's own solution of Komsa and Pasquarello's model, with a Gaussian charge and a fitted dipole between layers of calculated permittivity, lined up at the far atoms. As a check, HSE06 relaxed each state again in a cell of twice the area, without that search. A layer's band edges are calculated apart, in the same functional on a k-mesh, and lined up by the potential at its inner atoms. They are the bulk material's, and lack a thin layer's confinement, though a monolayer's are those of the lone sheet. A crystal's have r²SCAN's shift from spin–orbit coupling, which nothing else has, and a glass's lie in the tails of its bands. No energy has vibrations or temperature.", "known_errors": "Against 10 measured levels of dangling bonds at Si and SiC under SiO₂, HSE06 was 0.58 eV off on average (28% of the gap). That failed our check, as it did no better between like cases than predicting no change. On Si its +1/0 levels were on average 0.31 eV too low (28%), and its 0/−1 levels 0.13 eV too high (12%). On SiC those of a C adatom over a second-layer C, which may not be the measured centre, were 2.01 eV too high (62%). Against 46 measured levels of main-group defects in bulk crystals, placed in the middle of such stacks' channels, HSE06 gave a value for 43, and was 0.13 eV off on average (7% of the gap). That missed our marks, but beat predicting no change between like cases. Against 24 measured levels of transition metals placed likewise, HSE06 was 0.18 eV off on average (13% of the gap). That passed our check. Against 9 measured levels in insulators, which are less surely assigned, HSE06 gave a value for 7, and was 0.54 eV off on average (8% of the insulator's calculated gap), mostly too low. That missed our marks, but beat predicting no change between like cases. Against 36 measured valence offsets at insulators, HSE06 was 0.73 eV off on average (36% of their size), mostly too low. That missed our marks, but beat predicting no change between like cases. HSE06's isotropic hyperfine couplings were a median of 22% from 9 measured ones. That missed our marks, but beat predicting no change between like cases. A 4×4 k-mesh moved r²SCAN's formation energies of seven defects by up to 0.03 eV (about 1%) in a stack on Si that is 12 Å wide, and a Si vacancy's by 0.18 eV (about 5%) in one of 11 Å. The search for forms had one round unless the method says two, and it can miss a lower one, above all in a glass. After one round, a harder search put some charge over 0.1 eV lower in r²SCAN in 18 of 70 random defects, by 0.55 eV on average (19% of those formation energies) and up to 1.3. After two, a third round did so in 8 of 50 others, by 0.47 eV on average (23% of those formation energies) and up to 1.0. A state with fewer than two unpaired electrons had our DFT code's light search for lower electronic states, and its standard one lowered none of 180 such states. In 139 defects, VASP's r²SCAN levels on the same structures differed by 0.02 eV on average (0.8% of the first layer's HSE06 gap).", "notes": ["In r²SCAN charge 0 lies 0.25 eV lower, by its relaxation alone, once the defect has moved to a site nearby, which isn't counted here.", "In HSE06's charge +2 and +1 the whole sheet has slid along the film, as only so small a cell allows. That is in its energy.", "A cell of twice the area moves HSE06's energy of charge −4 by -0.23 eV, so the values aren't converged to better than that.", "In HSE06's charge +2 and +1 the atoms that have moved or rebonded reach nearly or right across the cell, so that form may need its own periodic images. ", "At a level outside the gap of monolayer WS₂, one of the two charges would in time give its carrier to those bands. It stays at the defect here, since this thin cell's gap is wider or its own atoms hold it."], "conventions": "Edges, levels and orbitals count from each functional's own valence edge of monolayer WS₂, where that layer comes nearest to the defect. A formation energy has the Fermi level there, and exchanges atoms with bcc W. A solid element has its r²SCAN structure, a dense k-mesh, and no spin unless it's Cr, Mn, Fe, Co or Ni. A hybrid's energy for a metal is a doubtful zero, as the program often warned there of an unstable state, and its search lowered Co and Ni by 0.1 to 0.3 eV an atom. Atoms keep their numbers in the clean stack. The near atoms' places count from the defect's centre, with z across the layers. Each is at its periodic image nearest that, so a bond may cross the cell's edge. An IAO charge is an atom's charge in our DFT code's intrinsic atomic orbitals. A distortion leaves out any shift of the whole sheet against the film.", "the_site_in_the_clean_stack_in_HSE06": {"atoms": [{"atom": "W6", "bonds_angstrom": ["S 2.395", "S 2.397", "S 2.398", "S 2.399", "S 2.400", "S 2.402"], "iao_charge": 0.43}], "distances_between_its_neighbours_angstrom": [3.1, 3.11, 3.11, 3.15, 3.16, 3.16]}, "band_edges_eV": {"HSE06": {"monolayer WS₂": {"valence": 0.0, "conduction": 2.07}, "amorphous HfO₂": {"valence": -1.25, "conduction": 4.3}}, "HISS": {"monolayer WS₂": {"valence": 0.0, "conduction": 2.15}, "amorphous HfO₂": {"valence": -1.71, "conduction": 4.65}}, "TASK": {"monolayer WS₂": {"valence": 0.0, "conduction": 1.78}, "amorphous HfO₂": {"valence": -0.72, "conduction": 4.6}}, "r²SCAN": {"monolayer WS₂": {"valence": 0.0, "conduction": 1.71}, "amorphous HfO₂": {"valence": -0.78, "conduction": 3.64}}}, "lowest held charges as the Fermi level rises through the gap of monolayer WS₂": {"HSE06": ["+2", "+1", "−1", "−2", "−3"], "HISS": ["+2", "+1", "−1", "−2", "−3"], "TASK": ["+2", "0", "−1", "−2"], "r²SCAN": ["+2", "+1", "0", "−1", "−2", "−3"]}, "charge_transition_levels": [{"charges": "+2/+1", "eV": {"HSE06": 0.43, "HISS": 0.37, "TASK": 0.51, "r²SCAN": 0.33}, "against monolayer WS₂": {"in the gap": ["HSE06", "HISS", "TASK", "r²SCAN"]}, "in_HSE06": {"both_charges_can_be_the_lowest": true, "mass_weighted_distortion_angstrom_root_u": 1.9, "from the edges of monolayer WS₂, eV": {"over_valence": 0.43, "under_conduction": 1.64}, "from the edges of amorphous HfO₂, eV": {"over_valence": 1.69, "under_conduction": 3.87}, "at the fixed atoms of charge +2": {"vertical_level_eV": 0.57, "relaxation_energy_eV": 0.13}, "at the fixed atoms of charge +1": {"vertical_level_eV": 0.03}}}, {"charges": "+1/0", "eV": {"HSE06": 0.91, "HISS": 1.08, "TASK": 0.49}, "against monolayer WS₂": {"in the gap": ["HSE06", "HISS", "TASK", "r²SCAN"]}, "in_HSE06": {"both_charges_can_be_the_lowest": false, "mass_weighted_distortion_angstrom_root_u": 10.8, "note": "The two charges differ in their bonds, so the distortion and any relaxation energy include that rebonding, which may have a barrier.", "from the edges of monolayer WS₂, eV": {"over_valence": 0.91, "under_conduction": 1.16}, "from the edges of amorphous HfO₂, eV": {"over_valence": 2.16, "under_conduction": 3.4}, "at the fixed atoms of charge +1": {"vertical_level_eV": 0.99, "relaxation_energy_eV": 0.09}, "at the fixed atoms of charge 0": {"vertical_level_eV": -0.25, "relaxation_energy_eV": 1.16}}}, {"charges": "+1/−1", "eV": {"HSE06": 0.83, "HISS": 0.9, "TASK": 0.64, "r²SCAN": 0.5}, "against monolayer WS₂": {"in the gap": ["HSE06", "HISS", "TASK", "r²SCAN"]}, "in_HSE06": {"both_charges_can_be_the_lowest": true, "mass_weighted_distortion_angstrom_root_u": 10.6, "note": "The two charges differ in their bonds, so the distortion and any relaxation energy include that rebonding, which may have a barrier.", "from the edges of monolayer WS₂, eV": {"over_valence": 0.83, "under_conduction": 1.24}, "from the edges of amorphous HfO₂, eV": {"over_valence": 2.08, "under_conduction": 3.47}}}, {"charges": "0/−1", "eV": {"HSE06": 0.75, "HISS": 0.73, "TASK": 0.79, "r²SCAN": 0.61}, "against monolayer WS₂": {"in the gap": ["HSE06", "HISS", "TASK", "r²SCAN"]}, "in_HSE06": {"both_charges_can_be_the_lowest": false, "mass_weighted_distortion_angstrom_root_u": 2.3, "from the edges of monolayer WS₂, eV": {"over_valence": 0.75, "under_conduction": 1.32}, "from the edges of amorphous HfO₂, eV": {"over_valence": 2.01, "under_conduction": 3.55}, "at the fixed atoms of charge 0": {"vertical_level_eV": 0.98, "relaxation_energy_eV": 0.23}, "at the fixed atoms of charge −1": {"vertical_level_eV": 0.52, "relaxation_energy_eV": 0.23}, "eV in a cell of twice the area": 0.75}}, {"charges": "−1/−2", "eV": {"HSE06": 1.26, "HISS": 1.27, "TASK": 1.3, "r²SCAN": 1.08}, "against monolayer WS₂": {"in the gap": ["HSE06", "HISS", "TASK", "r²SCAN"]}, "in_HSE06": {"both_charges_can_be_the_lowest": true, "mass_weighted_distortion_angstrom_root_u": 1.7, "from the edges of monolayer WS₂, eV": {"over_valence": 1.26, "under_conduction": 0.81}, "from the edges of amorphous HfO₂, eV": {"over_valence": 2.51, "under_conduction": 3.04}, "at the fixed atoms of charge −1": {"vertical_level_eV": 1.5, "relaxation_energy_eV": 0.25}, "at the fixed atoms of charge −2": {"vertical_level_eV": 1.06, "relaxation_energy_eV": 0.2}, "eV in a cell of twice the area": 1.22}}, {"charges": "−2/−3", "eV": {"HSE06": 1.85, "HISS": 1.95, "TASK": 1.95, "r²SCAN": 1.6}, "against monolayer WS₂": {"in the gap": ["HSE06", "HISS", "r²SCAN"], "over the conduction edge": ["TASK"]}, "in_HSE06": {"both_charges_can_be_the_lowest": true, "mass_weighted_distortion_angstrom_root_u": 1.9, "from the edges of monolayer WS₂, eV": {"over_valence": 1.85, "under_conduction": 0.22}, "from the edges of amorphous HfO₂, eV": {"over_valence": 3.1, "under_conduction": 2.45}, "at the fixed atoms of charge −2": {"vertical_level_eV": 2.12, "relaxation_energy_eV": 0.27}, "at the fixed atoms of charge −3": {"vertical_level_eV": 1.66, "relaxation_energy_eV": 0.18}, "eV in a cell of twice the area": 1.78}}, {"charges": "−3/−4", "eV": {"HSE06": 2.36, "HISS": 2.49, "TASK": 2.44, "r²SCAN": 2.05}, "against monolayer WS₂": {"over the conduction edge": ["HSE06", "HISS", "TASK", "r²SCAN"]}, "in_HSE06": {"both_charges_can_be_the_lowest": true, "mass_weighted_distortion_angstrom_root_u": 1.9, "from the edges of monolayer WS₂, eV": {"over_valence": 2.36, "under_conduction": -0.29}, "from the edges of amorphous HfO₂, eV": {"over_valence": 3.61, "under_conduction": 1.95}, "at the fixed atoms of charge −3": {"vertical_level_eV": 2.62, "relaxation_energy_eV": 0.27}, "at the fixed atoms of charge −4": {"vertical_level_eV": 2.2, "relaxation_energy_eV": 0.15}, "eV in a cell of twice the area": 2.24}}], "U = E(q+1) + E(q−1) − 2E(q), in eV, by q": {"+1": {"HSE06": 0.47, "HISS": 0.7, "TASK": -0.02, "r²SCAN": 0.07}, "0": {"HSE06": -0.15, "HISS": -0.34, "TASK": 0.31, "r²SCAN": 0.21}, "−1": {"HSE06": 0.51, "HISS": 0.53, "TASK": 0.51, "r²SCAN": 0.47}, "−2": {"HSE06": 0.59, "HISS": 0.68, "TASK": 0.64, "r²SCAN": 0.52}, "−3": {"HSE06": 0.51, "HISS": 0.54, "TASK": 0.5, "r²SCAN": 0.45}}, "charge_states": [{"charge": "+2", "formation_energy_eV": {"HSE06": 6.43, "HISS": 6.43, "r²SCAN": 6.27}, "in_HSE06": {"net_spin_moment_mu_B": 0, "atoms": [{"atom": "S2", "bonds_angstrom": {"O160": 1.559, "W9": 2.434, "W1": 2.482}, "bond_angles_degrees": [79.8, 120.4, 126.1], "iao_charge": 0.47, "iao_charge_in_the_clean_stack": -0.14}, {"atom": "S3", "bonds_angstrom": {"W1": 2.313, "W9": 2.328}, "bond_angles_degrees": [85.6], "iao_charge": -0.2, "iao_charge_in_the_clean_stack": -0.18}, {"atom": "S8", "bonds_angstrom": {"W17": 2.297, "W20": 2.405}, "bond_angles_degrees": [81.4], "iao_charge": -0.25, "iao_charge_in_the_clean_stack": -0.2}, {"atom": "S27", "bonds_angstrom": {"W38": 2.328, "W26": 2.36}, "bond_angles_degrees": [81.7], "iao_charge": -0.26, "iao_charge_in_the_clean_stack": -0.19}, {"atom": "S7", "bonds_angstrom": {"W20": 2.306, "W17": 2.403}, "bond_angles_degrees": [81.3], "iao_charge": -0.29, "iao_charge_in_the_clean_stack": -0.18}, {"atom": "S28", "bonds_angstrom": {"W26": 2.338, "W38": 2.385}, "bond_angles_degrees": [80.9], "iao_charge": -0.32, "iao_charge_in_the_clean_stack": -0.21}, {"atom": "Hf52", "bonds_angstrom": {"O174": 2.009, "O108": 2.038, "O186": 2.057, "O159": 2.074, "O168": 2.11}, "iao_charge": 1.6, "iao_charge_in_the_clean_stack": 1.61}, {"atom": "O95", "bonds_angstrom": {"Hf75": 2.088, "Hf77": 2.092, "Hf69": 2.136}, "bond_angles_degrees": [99.1, 102.9, 154.0], "iao_charge": -0.8, "iao_charge_in_the_clean_stack": -0.81}], "distances_across_the_defect_angstrom": {"S2–S3": 2.86, "S3–S8": 3.1, "S8–S7": 3.11, "S27–S28": 3.13, "S2–S27": 3.2, "S3–S28": 3.24}, "new_bonds_angstrom": {"S2–O160": 1.56, "Hf69–O95": 2.14}, "broken_bonds_angstrom": {"Hf52–O95": 3.48}, "largest_move_of_a_host_atom_angstrom": {"within 5 Å": 1.2, "beyond": 1.23}, "localised_orbitals": [{"eV": -0.72, "spin": "both", "filling": 1.0, "share_on_the_near_atoms": 0.6, "largest_shares": {"S8": 0.1, "S27": 0.09, "S7": 0.08, "S2": 0.08}}, {"eV": -0.48, "spin": "both", "filling": 1.0, "share_on_the_near_atoms": 0.78, "largest_shares": {"S28": 0.3, "S7": 0.15, "S27": 0.14, "S8": 0.11}}, {"eV": 0.46, "spin": "both", "filling": 0.0, "share_on_the_near_atoms": 0.76, "largest_shares": {"W9": 0.15, "W1": 0.15, "W26": 0.07, "W20": 0.06}}, {"eV": 0.64, "spin": "both", "filling": 0.0, "share_on_the_near_atoms": 0.75, "largest_shares": {"W17": 0.12, "W38": 0.12, "W20": 0.11, "W26": 0.09}}, {"eV": 1.13, "spin": "both", "filling": 0.0, "share_on_the_near_atoms": 0.78, "largest_shares": {"W1": 0.1, "S3": 0.09, "W9": 0.09, "W17": 0.09}}], "included_correction_for_periodic_images_eV": 0.08, "near_atoms_angstrom": {"S3": [-0.93, 0.73, -1.09], "S2": [-1.03, 0.8, 1.77], "S27": [0.52, -1.99, 1.57], "S28": [0.52, -2.13, -1.55], "S8": [2.16, 0.8, -1.39], "W1": [-2.7, -0.08, 0.15], "W9": [-1.13, 2.66, 0.2], "S7": [2.24, 0.88, 1.71], "W26": [-1.01, -2.92, 0.03], "W20": [2.19, 2.61, 0.19], "S16": [-2.58, -1.89, -1.47], "W38": [2.06, -2.92, 0.09], "S15": [-2.62, -1.96, 1.6], "O160": [-1.26, 1.04, 3.29], "W17": [3.72, -0.04, 0.06], "S11": [0.53, 3.45, -1.35], "S10": [0.53, 3.52, 1.72], "S40": [3.63, -1.92, -1.46], "Hf69": [-0.04, 0.21, 5.18], "O95": [-0.19, 2.34, 5.35], "Hf75": [-2.26, 2.54, 5.22], "Hf77": [0.49, 4.3, 5.07], "O168": [0.59, 4.79, 7.05], "O108": [-1.22, 1.88, 8.96], "Hf52": [-0.12, 3.56, 8.61], "O186": [-0.28, 3.57, -9.0], "O159": [1.83, 3.72, 9.3], "O174": [-1.56, 4.91, 8.94]}}, "higher_forms_without_the_electronic_search": {"r²SCAN": [{"eV_higher": 0.28, "net_spin_moment_mu_B": 0, "new_bonds_angstrom": {"S2–O160": 1.55, "S7–S8": 2.06, "S18–Hf70": 2.83, "Hf69–O95": 2.13, "Hf75–O132": 2.54, "Hf89–O166": 2.72}, "broken_bonds_angstrom": {"S30–Hf70": 3.7, "Hf52–O95": 3.65, "Hf74–O143": 3.58, "Hf75–O160": 3.99}}, {"eV_higher": 1.6, "net_spin_moment_mu_B": 0, "new_bonds_angstrom": {"S27–S28": 2.13}}, {"eV_higher": 1.68, "net_spin_moment_mu_B": 0, "new_bonds_angstrom": {"S7–S8": 2.13}}]}}, {"charge": "+1", "formation_energy_eV": {"HSE06": 6.87, "HISS": 6.8, "r²SCAN": 6.6}, "in_HSE06": {"net_spin_moment_mu_B": 1, "atoms": [{"atom": "S2", "bonds_angstrom": {"O160": 1.587, "W9": 2.431, "W1": 2.491}, "bond_angles_degrees": [79.8, 120.3, 127.0], "iao_charge": 0.43, "iao_charge_in_the_clean_stack": -0.14}, {"atom": "S3", "bonds_angstrom": {"W1": 2.297, "W9": 2.324}, "bond_angles_degrees": [86.2], "iao_charge": -0.17, "iao_charge_in_the_clean_stack": -0.18}, {"atom": "S8", "bonds_angstrom": {"W17": 2.292, "W20": 2.406}, "bond_angles_degrees": [81.7], "iao_charge": -0.28, "iao_charge_in_the_clean_stack": -0.2}, {"atom": "S27", "bonds_angstrom": {"W38": 2.321, "W26": 2.361}, "bond_angles_degrees": [82.1], "iao_charge": -0.29, "iao_charge_in_the_clean_stack": -0.19}, {"atom": "S7", "bonds_angstrom": {"W20": 2.331, "W17": 2.377}, "bond_angles_degrees": [81.5], "iao_charge": -0.34, "iao_charge_in_the_clean_stack": -0.18}, {"atom": "S28", "bonds_angstrom": {"W38": 2.354, "W26": 2.369}, "bond_angles_degrees": [81.2], "iao_charge": -0.35, "iao_charge_in_the_clean_stack": -0.21}, {"atom": "W9", "bonds_angstrom": {"S3": 2.324, "S4": 2.366, "S5": 2.41, "S11": 2.411, "S10": 2.411, "S2": 2.431}, "iao_charge": 0.46, "iao_charge_in_the_clean_stack": 0.43}, {"atom": "W1", "bonds_angstrom": {"S3": 2.297, "S30": 2.365, "S15": 2.382, "S31": 2.396, "S16": 2.444, "S2": 2.491}, "iao_charge": 0.48, "iao_charge_in_the_clean_stack": 0.42}], "distances_across_the_defect_angstrom": {"S2–S3": 2.83, "S3–S8": 3.09, "S8–S7": 3.11, "S27–S28": 3.12, "S3–S28": 3.21, "S2–S27": 3.22}, "new_bonds_angstrom": {"S2–O160": 1.59, "Hf69–O95": 2.14}, "broken_bonds_angstrom": {"Hf52–O95": 3.38}, "largest_move_of_a_host_atom_angstrom": {"within 5 Å": 1.12, "beyond": 1.15}, "hirshfeld_spins": {"W9": 0.28, "W1": 0.25, "W20": 0.09, "W26": 0.08}, "hyperfine_couplings_MHz": [{"atom": "W9", "isotope": "W-183", "isotropic": -28.1, "principal_values": [-46.5, -24.6, -13.1]}, {"atom": "W1", "isotope": "W-183", "isotropic": -23.8, "principal_values": [-40.0, -21.8, -9.8]}, {"atom": "W20", "isotope": "W-183", "isotropic": -15.8, "principal_values": [-22.5, -14.8, -10.0]}, {"atom": "S3", "isotope": "S-33", "isotropic": -5.3, "principal_values": [-18.7, 0.3, 2.5]}], "localised_orbitals": [{"eV": -0.41, "spin": "down", "filling": 1.0, "share_on_the_near_atoms": 0.6, "largest_shares": {"S7": 0.1, "S28": 0.09, "S2": 0.08, "S27": 0.07}}, {"eV": -0.25, "spin": "up", "filling": 1.0, "share_on_the_near_atoms": 0.79, "largest_shares": {"S28": 0.3, "S27": 0.15, "S7": 0.15, "S8": 0.13}}, {"eV": -0.15, "spin": "down", "filling": 1.0, "share_on_the_near_atoms": 0.79, "largest_shares": {"S28": 0.28, "S7": 0.16, "S27": 0.15, "S8": 0.13}}, {"eV": 0.15, "spin": "up", "filling": 1.0, "share_on_the_near_atoms": 0.76, "largest_shares": {"W9": 0.16, "W1": 0.14, "W20": 0.06, "S7": 0.06}}, {"eV": 0.88, "spin": "down", "filling": 0.0, "share_on_the_near_atoms": 0.77, "largest_shares": {"W9": 0.14, "W1": 0.14, "W20": 0.08, "W26": 0.08}}, {"eV": 0.9, "spin": "up", "filling": 0.0, "share_on_the_near_atoms": 0.75, "largest_shares": {"W20": 0.12, "W26": 0.12, "S3": 0.11, "W38": 0.09}}, {"eV": 0.99, "spin": "down", "filling": 0.0, "share_on_the_near_atoms": 0.75, "largest_shares": {"W38": 0.12, "W17": 0.11, "W20": 0.1, "W26": 0.1}}], "included_correction_for_periodic_images_eV": -0.03, "near_atoms_angstrom": {"S3": [-0.94, 0.76, -0.99], "S2": [-1.06, 0.85, 1.84], "S27": [0.47, -1.97, 1.61], "S28": [0.48, -2.08, -1.51], "S8": [2.13, 0.88, -1.37], "W1": [-2.73, -0.03, 0.21], "W9": [-1.15, 2.7, 0.26], "S7": [2.22, 0.94, 1.74], "W26": [-1.08, -2.88, 0.08], "W20": [2.13, 2.69, 0.21], "W38": [1.99, -2.87, 0.11], "S16": [-2.62, -1.84, -1.43], "S15": [-2.66, -1.93, 1.64], "W17": [3.68, 0.04, 0.1], "S11": [0.48, 3.51, -1.32], "O160": [-1.27, 1.11, 3.39], "S10": [0.51, 3.59, 1.77], "S40": [3.57, -1.84, -1.43], "S31": [-4.23, 0.86, -1.43], "S5": [-2.65, 3.57, -1.42], "S30": [-4.35, 0.89, 1.66], "S4": [-2.77, 3.64, 1.71]}}, "higher_forms_without_the_electronic_search": {"r²SCAN": [{"eV_higher": 0.43, "net_spin_moment_mu_B": 1}, {"eV_higher": 0.68, "net_spin_moment_mu_B": 1, "new_bonds_angstrom": {"S2–O160": 1.6, "S27–S28": 2.07, "Hf69–O95": 2.15}, "broken_bonds_angstrom": {"Hf52–O95": 3.34}}, {"eV_higher": 0.72, "net_spin_moment_mu_B": 1, "new_bonds_angstrom": {"S2–O160": 1.6, "S7–S8": 2.07, "Hf69–O95": 2.14}, "broken_bonds_angstrom": {"Hf52–O95": 3.36}}, {"eV_higher": 0.88, "net_spin_moment_mu_B": 1, "new_bonds_angstrom": {"S7–S8": 2.05}}, {"eV_higher": 0.97, "net_spin_moment_mu_B": 1, "new_bonds_angstrom": {"S27–S28": 2.11}}, {"eV_higher": 1.47, "net_spin_moment_mu_B": 1, "new_bonds_angstrom": {"S2–S3": 2.2, "S27–S28": 2.1, "Hf58–O159": 2.56}}]}}, {"charge": "0", "formation_energy_eV": {"HSE06": 7.77, "HISS": 7.88, "r²SCAN": 6.99}, "in_HSE06": {"net_spin_moment_mu_B": 0, "atoms": [{"atom": "S2", "bonds_angstrom": {"W9": 2.284, "W1": 2.397}, "bond_angles_degrees": [81.7], "iao_charge": -0.19, "iao_charge_in_the_clean_stack": -0.14}, {"atom": "S3", "bonds_angstrom": {"W1": 2.283, "W9": 2.422}, "bond_angles_degrees": [81.2], "iao_charge": -0.25, "iao_charge_in_the_clean_stack": -0.18}, {"atom": "S8", "bonds_angstrom": {"W17": 2.345, "W20": 2.349}, "bond_angles_degrees": [81.0], "iao_charge": -0.27, "iao_charge_in_the_clean_stack": -0.2}, {"atom": "S27", "bonds_angstrom": {"W38": 2.319, "W26": 2.376}, "bond_angles_degrees": [81.3], "iao_charge": -0.26, "iao_charge_in_the_clean_stack": -0.19}, {"atom": "S7", "bonds_angstrom": {"W17": 2.351, "W20": 2.361}, "bond_angles_degrees": [80.6], "iao_charge": -0.31, "iao_charge_in_the_clean_stack": -0.18}, {"atom": "S28", "bonds_angstrom": {"W26": 2.333, "W38": 2.384}, "bond_angles_degrees": [80.9], "iao_charge": -0.33, "iao_charge_in_the_clean_stack": -0.21}], "distances_across_the_defect_angstrom": {"S2–S3": 3.08, "S27–S28": 3.11, "S8–S7": 3.12, "S3–S8": 3.24, "S2–S27": 3.25, "S8–S28": 3.31}, "largest_move_of_a_host_atom_angstrom": {"within 5 Å": 0.3, "beyond": 0.15}, "localised_orbitals": [{"eV": -0.94, "spin": "both", "filling": 1.0, "share_on_the_near_atoms": 0.57, "largest_shares": {"S27": 0.13, "S3": 0.08, "S8": 0.07, "S2": 0.06}}, {"eV": -0.21, "spin": "both", "filling": 1.0, "share_on_the_near_atoms": 0.79, "largest_shares": {"S7": 0.23, "S28": 0.15, "S27": 0.12, "S8": 0.11}}, {"eV": -0.14, "spin": "both", "filling": 1.0, "share_on_the_near_atoms": 0.78, "largest_shares": {"S3": 0.18, "S28": 0.16, "S2": 0.14, "S7": 0.11}}, {"eV": 0.83, "spin": "both", "filling": 0.0, "share_on_the_near_atoms": 0.78, "largest_shares": {"W17": 0.1, "W20": 0.09, "W26": 0.08, "W38": 0.08}}, {"eV": 0.87, "spin": "both", "filling": 0.0, "share_on_the_near_atoms": 0.78, "largest_shares": {"W38": 0.09, "W1": 0.08, "W26": 0.08, "W9": 0.08}}, {"eV": 1.52, "spin": "both", "filling": 0.0, "share_on_the_near_atoms": 0.8, "largest_shares": {"W9": 0.08, "W20": 0.08, "W26": 0.08, "W1": 0.07}}], "included_correction_for_periodic_images_eV": 0.0, "near_atoms_angstrom": {"S8": [1.58, 0.9, -1.42], "S27": [0.0, -1.88, 1.46], "S2": [-1.61, 0.93, 1.51], "S3": [-1.65, 0.92, -1.57], "S28": [0.03, -2.01, -1.64], "S7": [1.77, 0.99, 1.69], "W9": [-1.64, 2.7, 0.06], "W1": [-3.16, 0.05, -0.09], "W20": [1.67, 2.71, 0.07], "W17": [3.19, 0.07, 0.06], "W26": [-1.52, -2.83, -0.1], "W38": [1.54, -2.82, 0.01], "S11": [0.02, 3.54, -1.47], "S15": [-3.08, -1.82, 1.42], "S40": [3.11, -1.79, -1.49], "S10": [0.02, 3.6, 1.59], "S16": [-3.1, -1.82, -1.63]}}, "change of HSE06's formation energy in a cell of twice the area, eV": -0.01, "higher_forms_without_the_electronic_search": {"HSE06": [{"eV_higher": 0.1, "net_spin_moment_mu_B": 0, "new_bonds_angstrom": {"S2–O160": 1.61, "Hf69–O95": 2.15}, "broken_bonds_angstrom": {"Hf52–O95": 3.29}}], "r²SCAN": [{"eV_higher": 0.36, "net_spin_moment_mu_B": 0, "new_bonds_angstrom": {"S7–S8": 2.05}}, {"eV_higher": 0.41, "net_spin_moment_mu_B": 0, "new_bonds_angstrom": {"S2–O160": 1.69}}, {"eV_higher": 0.97, "net_spin_moment_mu_B": 0, "new_bonds_angstrom": {"S7–O160": 1.58, "Hf69–O95": 2.1, "Hf73–O137": 2.7, "Hf75–O132": 2.45, "Hf89–O166": 2.37, "Hf93–O130": 2.38}, "broken_bonds_angstrom": {"Hf52–O95": 3.79, "Hf73–O141": 3.26, "Hf74–O143": 3.81, "Hf75–O160": 4.59}}, {"eV_higher": 1.38, "net_spin_moment_mu_B": 0, "new_bonds_angstrom": {"S2–S3": 2.13, "S27–S28": 2.1, "Hf58–O159": 2.55}}]}}, {"charge": "−1", "formation_energy_eV": {"HSE06": 8.52, "HISS": 8.61, "r²SCAN": 7.6}, "in_HSE06": {"net_spin_moment_mu_B": 1, "atoms": [{"atom": "S2", "bonds_angstrom": {"W1": 2.323, "W9": 2.349}, "bond_angles_degrees": [81.9], "iao_charge": -0.25, "iao_charge_in_the_clean_stack": -0.14}, {"atom": "S3", "bonds_angstrom": {"W1": 2.319, "W9": 2.375}, "bond_angles_degrees": [81.4], "iao_charge": -0.29, "iao_charge_in_the_clean_stack": -0.18}, {"atom": "S8", "bonds_angstrom": {"W17": 2.318, "W20": 2.371}, "bond_angles_degrees": [81.3], "iao_charge": -0.29, "iao_charge_in_the_clean_stack": -0.2}, {"atom": "S27", "bonds_angstrom": {"W38": 2.31, "W26": 2.381}, "bond_angles_degrees": [81.5], "iao_charge": -0.3, "iao_charge_in_the_clean_stack": -0.19}, {"atom": "S7", "bonds_angstrom": {"W17": 2.341, "W20": 2.361}, "bond_angles_degrees": [81.1], "iao_charge": -0.32, "iao_charge_in_the_clean_stack": -0.18}, {"atom": "S28", "bonds_angstrom": {"W26": 2.328, "W38": 2.378}, "bond_angles_degrees": [81.2], "iao_charge": -0.34, "iao_charge_in_the_clean_stack": -0.21}, {"atom": "W9", "bonds_angstrom": {"S2": 2.349, "S3": 2.375, "S11": 2.395, "S4": 2.4, "S5": 2.413, "S10": 2.417}, "iao_charge": 0.51, "iao_charge_in_the_clean_stack": 0.43}], "distances_across_the_defect_angstrom": {"S2–S3": 3.07, "S8–S7": 3.09, "S27–S28": 3.12, "S3–S8": 3.25, "S8–S28": 3.3, "S2–S27": 3.31}, "largest_move_of_a_host_atom_angstrom": {"within 5 Å": 0.21, "beyond": 0.16}, "hirshfeld_spins": {"W9": 0.25, "W20": 0.21, "W1": 0.17, "W17": 0.13}, "hyperfine_couplings_MHz": [{"atom": "W9", "isotope": "W-183", "isotropic": -20.5, "principal_values": [-37.0, -18.7, -5.8]}, {"atom": "W20", "isotope": "W-183", "isotropic": -21.1, "principal_values": [-35.2, -18.9, -9.3]}, {"atom": "S27", "isotope": "S-33", "isotropic": 3.7, "principal_values": [-2.6, -2.2, 15.9]}, {"atom": "W17", "isotope": "W-183", "isotropic": 5.9, "principal_values": [-2.5, 5.7, 14.5]}], "localised_orbitals": [{"eV": 0.26, "spin": "down", "filling": 1.0, "share_on_the_near_atoms": 0.81, "largest_shares": {"S28": 0.19, "S7": 0.19, "S27": 0.17, "S8": 0.12}}, {"eV": 0.37, "spin": "down", "filling": 1.0, "share_on_the_near_atoms": 0.81, "largest_shares": {"S3": 0.24, "S2": 0.21, "S7": 0.1, "S8": 0.08}}, {"eV": 0.39, "spin": "up", "filling": 1.0, "share_on_the_near_atoms": 0.81, "largest_shares": {"S3": 0.26, "S2": 0.23, "S7": 0.13, "S8": 0.09}}, {"eV": 0.65, "spin": "up", "filling": 1.0, "share_on_the_near_atoms": 0.78, "largest_shares": {"W9": 0.14, "W20": 0.12, "W1": 0.1, "W17": 0.08}}, {"eV": 1.33, "spin": "up", "filling": 0.0, "share_on_the_near_atoms": 0.76, "largest_shares": {"W38": 0.14, "W26": 0.13, "W17": 0.07, "S8": 0.06}}, {"eV": 1.39, "spin": "down", "filling": 0.0, "share_on_the_near_atoms": 0.78, "largest_shares": {"W26": 0.14, "W1": 0.1, "W38": 0.1, "W9": 0.08}}, {"eV": 1.43, "spin": "down", "filling": 0.0, "share_on_the_near_atoms": 0.76, "largest_shares": {"W17": 0.13, "W20": 0.12, "W38": 0.09, "W9": 0.07}}], "included_correction_for_periodic_images_eV": 0.07, "near_atoms_angstrom": {"S8": [1.6, 0.86, -1.48], "S2": [-1.64, 0.87, 1.51], "S3": [-1.64, 0.9, -1.55], "S27": [0.01, -2.0, 1.53], "S7": [1.7, 0.93, 1.61], "S28": [0.0, -2.02, -1.6], "W9": [-1.62, 2.68, 0.02], "W20": [1.63, 2.69, 0.04], "W1": [-3.16, 0.03, -0.03], "W17": [3.18, 0.06, 0.02], "W38": [1.53, -2.86, 0.02], "W26": [-1.53, -2.87, -0.07], "S11": [0.01, 3.54, -1.51], "S40": [3.1, -1.83, -1.5], "S15": [-3.09, -1.87, 1.46], "S10": [0.01, 3.57, 1.57], "S16": [-3.1, -1.84, -1.59], "S5": [-3.18, 3.62, -1.57], "S4": [-3.2, 3.65, 1.54]}}, "change of HSE06's formation energy in a cell of twice the area, eV": -0.01, "higher_forms_without_the_electronic_search": {"r²SCAN": [{"eV_higher": 0.33, "net_spin_moment_mu_B": 1, "new_bonds_angstrom": {"S2–S3": 2.07, "Hf58–O159": 2.55}}, {"eV_higher": 0.58, "net_spin_moment_mu_B": 1, "new_bonds_angstrom": {"S7–S8": 2.06}}, {"eV_higher": 0.63, "net_spin_moment_mu_B": 1, "new_bonds_angstrom": {"S27–S28": 2.07}}, {"eV_higher": 1.49, "net_spin_moment_mu_B": 1, "new_bonds_angstrom": {"S2–S3": 2.11, "S27–S28": 2.09, "Hf58–O159": 2.53}}]}}, {"charge": "−2", "formation_energy_eV": {"HSE06": 9.78, "HISS": 9.88, "r²SCAN": 8.67}, "in_HSE06": {"net_spin_moment_mu_B": 2, "atoms": [{"atom": "S2", "bonds_angstrom": {"W9": 2.327, "W1": 2.335}, "bond_angles_degrees": [82.2], "iao_charge": -0.28, "iao_charge_in_the_clean_stack": -0.14}, {"atom": "S3", "bonds_angstrom": {"W1": 2.328, "W9": 2.35}, "bond_angles_degrees": [81.8], "iao_charge": -0.31, "iao_charge_in_the_clean_stack": -0.18}, {"atom": "S8", "bonds_angstrom": {"W20": 2.34, "W17": 2.342}, "bond_angles_degrees": [81.6], "iao_charge": -0.33, "iao_charge_in_the_clean_stack": -0.2}, {"atom": "S27", "bonds_angstrom": {"W38": 2.334, "W26": 2.353}, "bond_angles_degrees": [82.0], "iao_charge": -0.33, "iao_charge_in_the_clean_stack": -0.19}, {"atom": "S7", "bonds_angstrom": {"W20": 2.342, "W17": 2.353}, "bond_angles_degrees": [81.3], "iao_charge": -0.34, "iao_charge_in_the_clean_stack": -0.18}, {"atom": "S28", "bonds_angstrom": {"W26": 2.343, "W38": 2.365}, "bond_angles_degrees": [81.6], "iao_charge": -0.38, "iao_charge_in_the_clean_stack": -0.21}, {"atom": "W17", "bonds_angstrom": {"S8": 2.342, "S7": 2.353, "S18": 2.387, "S19": 2.401, "S40": 2.405, "S39": 2.416}, "iao_charge": 0.51, "iao_charge_in_the_clean_stack": 0.42}, {"atom": "W1", "bonds_angstrom": {"S3": 2.328, "S2": 2.335, "S31": 2.386, "S15": 2.403, "S30": 2.417, "S16": 2.423}, "iao_charge": 0.5, "iao_charge_in_the_clean_stack": 0.42}], "distances_across_the_defect_angstrom": {"S2–S3": 3.06, "S8–S7": 3.08, "S27–S28": 3.09, "S3–S8": 3.29, "S8–S28": 3.3, "S2–S27": 3.31}, "largest_move_of_a_host_atom_angstrom": {"within 5 Å": 0.17, "beyond": 0.34}, "hirshfeld_spins": {"W17": 0.29, "W1": 0.26, "W38": 0.25, "W9": 0.23}, "hyperfine_couplings_MHz": [{"atom": "W17", "isotope": "W-183", "isotropic": -6.2, "principal_values": [-15.4, -6.0, 2.8]}, {"atom": "W38", "isotope": "W-183", "isotropic": -4.8, "principal_values": [-12.9, -4.1, 2.6]}, {"atom": "W1", "isotope": "W-183", "isotropic": -3.7, "principal_values": [-11.8, -3.8, 4.5]}, {"atom": "W26", "isotope": "W-183", "isotropic": -4.2, "principal_values": [-11.0, -3.8, 2.1]}], "localised_orbitals": [{"eV": 0.77, "spin": "up", "filling": 1.0, "share_on_the_near_atoms": 0.81, "largest_shares": {"S3": 0.23, "S2": 0.21, "S7": 0.1, "S28": 0.08}}, {"eV": 0.85, "spin": "down", "filling": 1.0, "share_on_the_near_atoms": 0.81, "largest_shares": {"S3": 0.17, "S2": 0.16, "S28": 0.14, "S27": 0.12}}, {"eV": 1.14, "spin": "up", "filling": 1.0, "share_on_the_near_atoms": 0.78, "largest_shares": {"W17": 0.09, "W1": 0.09, "W38": 0.09, "W26": 0.08}}, {"eV": 1.2, "spin": "up", "filling": 1.0, "share_on_the_near_atoms": 0.76, "largest_shares": {"W17": 0.09, "W1": 0.08, "W38": 0.08, "W9": 0.08}}, {"eV": 1.95, "spin": "down", "filling": 0.0, "share_on_the_near_atoms": 0.76, "largest_shares": {"W26": 0.11, "W1": 0.1, "W9": 0.1, "W38": 0.08}}, {"eV": 1.99, "spin": "down", "filling": 0.0, "share_on_the_near_atoms": 0.74, "largest_shares": {"W20": 0.11, "W17": 0.1, "W38": 0.09, "W9": 0.07}}, {"eV": 2.13, "spin": "up", "filling": 0.0, "share_on_the_near_atoms": 0.8, "largest_shares": {"W20": 0.1, "W9": 0.09, "W26": 0.09, "S2": 0.07}}], "included_correction_for_periodic_images_eV": 0.23, "near_atoms_angstrom": {"S8": [1.61, 0.93, -1.51], "S27": [-0.02, -1.92, 1.49], "S2": [-1.69, 0.94, 1.52], "S3": [-1.67, 0.95, -1.54], "S7": [1.68, 0.97, 1.57], "S28": [0.0, -1.95, -1.6], "W20": [1.65, 2.71, 0.01], "W17": [3.18, 0.06, 0.0], "W9": [-1.67, 2.71, 0.02], "W38": [1.53, -2.81, -0.02], "W1": [-3.2, 0.05, -0.02], "W26": [-1.54, -2.82, -0.06], "S11": [-0.02, 3.55, -1.51], "S40": [3.11, -1.79, -1.53], "S15": [-3.12, -1.84, 1.46], "S10": [0.0, 3.59, 1.54], "S39": [3.13, -1.82, 1.51], "S16": [-3.12, -1.8, -1.59], "S19": [4.76, 0.94, -1.59], "S18": [4.78, 0.95, 1.54], "S31": [-4.79, 0.95, -1.55], "S30": [-4.82, 0.93, 1.54]}}, "change of HSE06's formation energy in a cell of twice the area, eV": -0.05, "higher_forms_without_the_electronic_search": {"HSE06": [{"eV_higher": 0.05, "net_spin_moment_mu_B": 0}], "r²SCAN": [{"eV_higher": 0.02, "net_spin_moment_mu_B": 0}, {"eV_higher": 0.34, "net_spin_moment_mu_B": 0, "new_bonds_angstrom": {"S2–S3": 2.06, "Hf58–O159": 2.54}}, {"eV_higher": 0.54, "net_spin_moment_mu_B": 2, "new_bonds_angstrom": {"S2–S3": 2.07, "Hf58–O159": 2.54}}, {"eV_higher": 0.6, "net_spin_moment_mu_B": 0, "new_bonds_angstrom": {"S7–S8": 2.06}}, {"eV_higher": 0.68, "net_spin_moment_mu_B": 0, "new_bonds_angstrom": {"S27–S28": 2.07}}, {"eV_higher": 0.81, "net_spin_moment_mu_B": 2, "new_bonds_angstrom": {"S7–S8": 2.06}}, {"eV_higher": 1.78, "net_spin_moment_mu_B": 0, "new_bonds_angstrom": {"S2–S3": 2.09, "S27–S28": 2.1, "Hf58–O159": 2.52}}]}}, {"charge": "−3", "formation_energy_eV": {"HSE06": 11.63, "HISS": 11.83, "r²SCAN": 10.27}, "in_HSE06": {"net_spin_moment_mu_B": 1, "atoms": [{"atom": "S2", "bonds_angstrom": {"W1": 2.317, "W9": 2.349}, "bond_angles_degrees": [82.7], "iao_charge": -0.31, "iao_charge_in_the_clean_stack": -0.14}, {"atom": "S3", "bonds_angstrom": {"W1": 2.312, "W9": 2.361}, "bond_angles_degrees": [82.5], "iao_charge": -0.32, "iao_charge_in_the_clean_stack": -0.18}, {"atom": "S8", "bonds_angstrom": {"W17": 2.321, "W20": 2.356}, "bond_angles_degrees": [82.1], "iao_charge": -0.34, "iao_charge_in_the_clean_stack": -0.2}, {"atom": "S27", "bonds_angstrom": {"W38": 2.332, "W26": 2.343}, "bond_angles_degrees": [82.3], "iao_charge": -0.35, "iao_charge_in_the_clean_stack": -0.19}, {"atom": "S7", "bonds_angstrom": {"W17": 2.339, "W20": 2.36}, "bond_angles_degrees": [81.7], "iao_charge": -0.36, "iao_charge_in_the_clean_stack": -0.18}, {"atom": "S28", "bonds_angstrom": {"W26": 2.344, "W38": 2.365}, "bond_angles_degrees": [81.6], "iao_charge": -0.41, "iao_charge_in_the_clean_stack": -0.21}, {"atom": "W38", "bonds_angstrom": {"S27": 2.332, "S28": 2.365, "S25": 2.38, "S24": 2.389, "S40": 2.407, "S39": 2.419}, "iao_charge": 0.51, "iao_charge_in_the_clean_stack": 0.43}], "distances_across_the_defect_angstrom": {"S2–S3": 3.03, "S8–S7": 3.05, "S27–S28": 3.09, "S3–S8": 3.23, "S8–S28": 3.3, "S2–S27": 3.32}, "largest_move_of_a_host_atom_angstrom": {"within 5 Å": 0.22, "beyond": 0.64}, "hirshfeld_spins": {"W38": 0.31, "W26": 0.24, "W1": 0.1, "W17": 0.1}, "hyperfine_couplings_MHz": [{"atom": "W38", "isotope": "W-183", "isotropic": -7.7, "principal_values": [-28.5, -5.9, 11.3]}, {"atom": "W26", "isotope": "W-183", "isotropic": -6.1, "principal_values": [-22.4, -5.1, 9.3]}, {"atom": "W17", "isotope": "W-183", "isotropic": -14.7, "principal_values": [-21.1, -14.6, -8.3]}, {"atom": "S8", "isotope": "S-33", "isotropic": 5.5, "principal_values": [-2.5, -1.4, 20.5]}], "localised_orbitals": [{"eV": 1.3, "spin": "down", "filling": 1.0, "share_on_the_near_atoms": 0.82, "largest_shares": {"S2": 0.2, "S3": 0.19, "S7": 0.19, "S8": 0.15}}, {"eV": 1.67, "spin": "up", "filling": 1.0, "share_on_the_near_atoms": 0.77, "largest_shares": {"W38": 0.14, "W26": 0.12, "W17": 0.06, "W1": 0.06}}, {"eV": 1.72, "spin": "down", "filling": 1.0, "share_on_the_near_atoms": 0.76, "largest_shares": {"W20": 0.15, "W9": 0.14, "W17": 0.09, "W1": 0.08}}, {"eV": 1.73, "spin": "up", "filling": 1.0, "share_on_the_near_atoms": 0.76, "largest_shares": {"W17": 0.1, "W9": 0.1, "W20": 0.09, "W1": 0.09}}, {"eV": 2.45, "spin": "down", "filling": 0.0, "share_on_the_near_atoms": 0.73, "largest_shares": {"W38": 0.14, "W26": 0.13, "W1": 0.07, "W17": 0.06}}, {"eV": 2.64, "spin": "up", "filling": 0.0, "share_on_the_near_atoms": 0.78, "largest_shares": {"W20": 0.1, "W26": 0.09, "W9": 0.09, "W1": 0.06}}, {"eV": 2.88, "spin": "down", "filling": 0.0, "share_on_the_near_atoms": 0.73, "largest_shares": {"W17": 0.1, "W1": 0.09, "W26": 0.06, "W38": 0.06}}], "included_correction_for_periodic_images_eV": 0.47, "near_atoms_angstrom": {"S27": [0.01, -1.87, 1.46], "S8": [1.61, 0.99, -1.5], "S3": [-1.62, 1.0, -1.51], "S2": [-1.65, 1.0, 1.52], "S7": [1.7, 1.02, 1.55], "S28": [0.03, -1.91, -1.64], "W26": [-1.51, -2.76, -0.08], "W38": [1.57, -2.74, -0.05], "W1": [-3.17, 0.15, -0.02], "W17": [3.21, 0.17, -0.02], "W9": [-1.59, 2.8, 0.01], "W20": [1.62, 2.8, 0.01], "S15": [-3.08, -1.76, 1.44], "S16": [-3.08, -1.71, -1.59], "S40": [3.14, -1.7, -1.55], "S39": [3.15, -1.74, 1.48], "S11": [0.01, 3.65, -1.54], "S10": [0.03, 3.69, 1.55], "S24": [1.62, -4.56, 1.5], "S25": [1.59, -4.57, -1.57]}}, "change of HSE06's formation energy in a cell of twice the area, eV": -0.12, "higher_forms_without_the_electronic_search": {"r²SCAN": [{"eV_higher": 0.53, "net_spin_moment_mu_B": 1, "new_bonds_angstrom": {"S2–S3": 2.06, "Hf58–O159": 2.52}}, {"eV_higher": 0.81, "net_spin_moment_mu_B": 1, "new_bonds_angstrom": {"S7–S8": 2.06}}, {"eV_higher": 0.95, "net_spin_moment_mu_B": 1, "new_bonds_angstrom": {"S27–S28": 2.07}}, {"eV_higher": 1.92, "net_spin_moment_mu_B": 1, "new_bonds_angstrom": {"S2–W26": 2.48, "S3–W26": 2.47}, "broken_bonds_angstrom": {"S13–W26": 3.97, "S14–W26": 3.72}}]}}, {"charge": "−4", "formation_energy_eV": {"HSE06": 13.99, "HISS": 14.32, "r²SCAN": 12.32}, "in_HSE06": {"net_spin_moment_mu_B": 0, "atoms": [{"atom": "S2", "bonds_angstrom": {"W9": 2.329, "W1": 2.329}, "bond_angles_degrees": [83.1], "iao_charge": -0.33, "iao_charge_in_the_clean_stack": -0.14}, {"atom": "S3", "bonds_angstrom": {"W1": 2.331, "W9": 2.335}, "bond_angles_degrees": [82.9], "iao_charge": -0.34, "iao_charge_in_the_clean_stack": -0.18}, {"atom": "S8", "bonds_angstrom": {"W20": 2.328, "W17": 2.337}, "bond_angles_degrees": [82.6], "iao_charge": -0.36, "iao_charge_in_the_clean_stack": -0.2}, {"atom": "S27", "bonds_angstrom": {"W38": 2.334, "W26": 2.343}, "bond_angles_degrees": [83.1], "iao_charge": -0.37, "iao_charge_in_the_clean_stack": -0.19}, {"atom": "S7", "bonds_angstrom": {"W20": 2.344, "W17": 2.355}, "bond_angles_degrees": [81.9], "iao_charge": -0.39, "iao_charge_in_the_clean_stack": -0.18}, {"atom": "S28", "bonds_angstrom": {"W26": 2.354, "W38": 2.366}, "bond_angles_degrees": [82.2], "iao_charge": -0.44, "iao_charge_in_the_clean_stack": -0.21}], "distances_across_the_defect_angstrom": {"S2–S3": 3.01, "S8–S7": 3.04, "S27–S28": 3.05, "S3–S8": 3.27, "S8–S28": 3.29, "S2–S27": 3.29}, "largest_move_of_a_host_atom_angstrom": {"within 5 Å": 0.32, "beyond": 0.77}, "localised_orbitals": [{"eV": 1.59, "spin": "both", "filling": 1.0, "share_on_the_near_atoms": 0.82, "largest_shares": {"S7": 0.18, "S28": 0.15, "S8": 0.14, "S27": 0.12}}, {"eV": 1.68, "spin": "both", "filling": 1.0, "share_on_the_near_atoms": 0.82, "largest_shares": {"S2": 0.18, "S3": 0.17, "S28": 0.14, "S27": 0.11}}, {"eV": 2.22, "spin": "both", "filling": 1.0, "share_on_the_near_atoms": 0.76, "largest_shares": {"W38": 0.12, "W26": 0.1, "W17": 0.1, "W1": 0.06}}, {"eV": 2.27, "spin": "both", "filling": 1.0, "share_on_the_near_atoms": 0.74, "largest_shares": {"W1": 0.11, "W9": 0.1, "W17": 0.08, "W20": 0.08}}, {"eV": 3.15, "spin": "both", "filling": 0.0, "share_on_the_near_atoms": 0.74, "largest_shares": {"W20": 0.1, "W9": 0.09, "W26": 0.07, "W1": 0.06}}], "included_correction_for_periodic_images_eV": 0.81, "near_atoms_angstrom": {"S27": [0.08, -1.81, 1.43], "S3": [-1.58, 1.03, -1.52], "S2": [-1.61, 1.02, 1.5], "S28": [0.09, -1.85, -1.62], "S8": [1.69, 1.02, -1.49], "S7": [1.78, 1.04, 1.55], "W26": [-1.46, -2.72, -0.08], "W1": [-3.12, 0.13, -0.03], "W38": [1.64, -2.71, -0.05], "W9": [-1.58, 2.8, 0.0], "W17": [3.28, 0.14, -0.03], "W20": [1.74, 2.8, 0.0], "S15": [-3.03, -1.77, 1.44], "S16": [-3.03, -1.71, -1.61], "S11": [0.08, 3.64, -1.52], "S40": [3.21, -1.7, -1.56], "S10": [0.09, 3.67, 1.53]}}, "change of HSE06's formation energy in a cell of twice the area, eV": -0.23, "higher_forms_without_the_electronic_search": {"r²SCAN": [{"eV_higher": 0.72, "net_spin_moment_mu_B": 0, "new_bonds_angstrom": {"S2–S3": 2.06, "Hf58–O159": 2.51}}, {"eV_higher": 1.01, "net_spin_moment_mu_B": 0, "new_bonds_angstrom": {"S7–S8": 2.06}}, {"eV_higher": 1.78, "net_spin_moment_mu_B": 0, "new_bonds_angstrom": {"S2–W26": 2.49, "S3–W26": 2.48}, "broken_bonds_angstrom": {"S13–W26": 3.93, "S14–W26": 3.69}}]}}], "to_add_to_HSE06's_formation_energies_eV": {"with W from monolayer WS₂ that is in equilibrium with the element S": -2.72}, "charges_tried_and_not_held": {"HSE06": {"+3": "a hole lay in the stack's own filled states, wholly or in part"}, "r²SCAN": {"+4": "a hole lay in the stack's own filled states, wholly or in part", "+3": "a hole lay in the stack's own filled states, wholly or in part"}}, "agreement_of_the_functionals": {"formation_energies_of_one_sign": "7 of 7"}, "run_times": ["r²SCAN relaxation in our DFT code, 38 runs (197 to 198 atoms): 143 to 1,807 s each on 16 vCPUs (AMD EPYC, AMD EPYC 9755, Intel Xeon, Intel Xeon 6975P-C).", "search of the defect's forms with the learned potential PET-MAD, 2 runs (197 atoms): 277 to 320 s each on 16 vCPUs (AMD EPYC).", "r²SCAN single point with a search for lower states in our DFT code (198 atoms): 217 s on 16 vCPUs (AMD EPYC).", "r²SCAN rough single points on the proposed forms in our DFT code, 5 runs (197 atoms): 108 to 185 s each on 16 vCPUs (AMD EPYC, AMD EPYC 9755, Intel Xeon).", "relaxations with a learned potential, and not DFT, 14 runs (197 atoms): 5 to 16 s each on one shared H100.", "r²SCAN relaxation in our DFT code, 48 runs (197 to 198 atoms): 17 to 57 s each on one H100.", "r²SCAN single point with a search for lower states in our DFT code, 7 runs (197 atoms): 20 to 37 s each on one H100.", "HSE06 relaxation in our DFT code (198 atoms): 1,190 s on 16 vCPUs (AMD EPYC).", "HSE06 single point with a search for lower states in our DFT code (198 atoms): 57 s on one H200.", "HSE06 relaxation in our DFT code, 18 runs (197 to 395 atoms): 23 to 164 s each on one H100.", "HSE06 single point with a search for lower states in our DFT code, 19 runs (197 atoms): 64 to 230 s each on one H100.", "HISS single point with a search for lower states in our DFT code, 8 runs (197 to 198 atoms): 87 to 273 s each on one H100.", "TASK single point with a search for lower states in our DFT code, 7 runs (197 atoms): 20 to 42 s each on one H100.", "TASK single point with a search for lower states in our DFT code (198 atoms): 602 s on 16 vCPUs (AMD EPYC).", "HSE06 relaxation in our DFT code (396 atoms): 54 s on one H200."]}